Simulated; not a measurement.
{"series": "Fe in place of Ga at the dislocations of GaAs", "what_changes": "the dislocation", "about": "These values are gathered from the members' own records, and the series may have further members that aren't given here. A pair of members is compared in the methods that have both. The methods disagree on it if two put it in opposite orders, each by more than any stated margin, and it's otherwise too close to tell if one is within that margin. Signs are counted likewise. A percentage is null where the mean size is within the margin. Agreement between methods doesn't show that they're right.", "quantities": [{"quantity": "the binding energy at the best place found, with the Fermi level at mid-gap unless a note says otherwise, in eV (positive for attraction)", "methods_and_checks": ["Plane-wave PAW DFT, on periodic arrays of dislocations 1 to 4 nm apart. r²SCAN relaxed the structures, and the other methods are single points. This kind of calculation missed its small check against measurements. In Si, r²SCAN binds neutral O 44% and neutral B 90% more strongly than measured, and neutral Au 53% more weakly, though measurements average over sites. A weaker check of sites, mostly against images of nitride alloys, passed with 9 of 10: in eight cases in GaN, AlN and diamond (four from one experiment) r²SCAN puts the solute on the observed side of the core, as its size alone would, and in GaN it picks the dislocation that gathers more Al, but not the one that gathers more Mg. Binding energies in other hosts, and the charge levels, are unchecked."], "members": [{"member": "30° Shockley partial (As core)", "note": "Its charge is −1 at the core and −1 in the perfect crystal. Its record lists doubts.", "r²SCAN": 0.55, "HSE06": 0.54, "dielectric-dependent r²SCAN hybrid": 0.56}, {"member": "30° Shockley partial (Ga core)", "note": "Its charge is +1 at the core and −1 in the perfect crystal. Its record lists doubts.", "r²SCAN": 0.09}, {"member": "90° Shockley partial (As core; double period)", "note": "Its charge is −1 at the core and −1 in the perfect crystal. Its record lists doubts.", "r²SCAN": 0.75, "HSE06": 0.76, "dielectric-dependent r²SCAN hybrid": 0.77}, {"member": "90° Shockley partial (Ga core; double period)", "note": "Its charge is −1 at the core and −1 in the perfect crystal. Its record lists doubts.", "r²SCAN": 0.09}, {"member": "Frank partial of vacancy type (As core)", "note": "Its charge is +1 at the core and −1 in the perfect crystal. Its Fermi level is 58% of the way up the gap. Its record lists doubts.", "r²SCAN": 0.78, "HSE06": 0.8, "dielectric-dependent r²SCAN hybrid": 0.73}, {"member": "Frank partial of vacancy type (Ga core)", "note": "Its charge is −1 at the core and −1 in the perfect crystal. Its record lists doubts.", "r²SCAN": 0.57, "HSE06": 0.38, "dielectric-dependent r²SCAN hybrid": 0.5}, {"member": "Lomer edge dislocation (As core)", "note": "Its charge is −1 at the core and −1 in the perfect crystal. Its Fermi level is 47% of the way up the gap. In r²SCAN the clean cell would itself take up charge at that Fermi level, so the neutral line isn't the true reference there. Its record lists other doubts.", "r²SCAN": 0.77, "HSE06": 0.92, "dielectric-dependent r²SCAN hybrid": 0.87}, {"member": "perfect screw dislocation (glide set)", "note": "Its charge is −1 at the core and −1 in the perfect crystal.", "r²SCAN": 0.49, "HSE06": 0.49, "dielectric-dependent r²SCAN hybrid": 0.5}, {"member": "perfect 60° dislocation (As core)", "note": "Its charge is −1 at the core and −1 in the perfect crystal. Its record lists doubts.", "r²SCAN": 0.33, "HSE06": 0.42, "dielectric-dependent r²SCAN hybrid": 0.4}, {"member": "perfect 60° dislocation (Ga core)", "note": "Its charge is −1 at the core and −1 in the perfect crystal. Its record lists doubts.", "r²SCAN": 0.45, "HSE06": 0.53, "dielectric-dependent r²SCAN hybrid": 0.49}]}]}